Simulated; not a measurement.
{"formula": "Ag3UCl2F6", "space_group": "C2/m", "property": "effective masses", "method": {"name": "r²SCAN+U without spin–orbit coupling or phonons, as the bare bands' conductivity masses, averaged over each edge's carriers at 300 K", "program": "The DFT code and BoltzTraP2 26.3.1", "known_error": "We have no test on magnets or on bands as narrow as its electrons', whose masses depend strongly on the functional and the U, and whose real carriers often hop as small polarons."}, "notes": ["A carrier's mass is the harmonic mean over directions.", "The distance to the next band is the least at one k-point, among the states within 0.1 eV of the edge.", "A density-of-states mass is that of one band with both spins which would hold as many carriers.", "The moments are held in their order, which a real crystal may have lost at 300 K. Another order, even of nearly the same energy, can halve or double a heavy mass.", "Values are capped at 50 mₑ. A heavier mass is only rough, and the interpolation's noise can make it far too light.", "These masses can depend strongly on the U, and with the same U two codes differed by a quarter in one of our tests. Real carriers in such a crystal may hop as small polarons, which are left out.", "In reality an actinide's 5f bands are much changed by spin–orbit coupling and by correlation, which are left out, so the figures for any edge that is made of them are only a rough guide.", "The remaining notes are on the crystal's structure and ground state.", "The ground state's moments on uranium are the spins alone, without the orbital moments that spin–orbit coupling brings. The real moments on uranium, and their order, may be quite different, or they may vanish.", "In our tests on UO₂, CeO₂ and CeF₃, the gap in r²SCAN+U was about 1 to 3 eV too narrow (against the measured gaps in Chen and Kaltsoyannis, J. Phys. Chem. C 126, 11426, 2022; Lukens et al., Chemical Science, 2023; and Itoh et al., Journal of Luminescence, 2009).", "With spin–orbit coupling a gap in r²SCAN+U is usually too narrow, so it needn't be nearer the real one than the gap without.", "r²SCAN+U can choose the wrong magnetic order, or give one to a crystal that really has none."], "caution": "The crystal's structure or ground state is in some doubt; see the notes after the results.", "structure": {"cell": {"a": 13.746, "b": 7.246, "c": 4.757, "beta": 93.03}, "sites": [["Ag", "2a", 0, 0, 0], ["Ag", "4f", 0.25, 0.25, 0.5], ["U", "2d", 0, 0.5, 0.5], ["Cl", "4i", 0.1751, 0, 0.2152], ["F", "4i", 0.3769, 0, 0.7358], ["F", "8j", 0.0639, 0.2916, 0.7489]], "relaxed_in": "r²SCAN+U (U = 1 eV on uranium)", "starting_structure": "a calculated one from the Alexandria database"}, "values": {"electron_mass_mₑ": "over 50", "electron_masses_by_direction_mₑ": {"normal to the ab plane": "over 50", "along b": "over 50", "along a": "over 50"}, "electron_density_of_states_mass_mₑ": 39, "effective_density_of_conduction_states_at_300_K_per_cm3": 6e+21, "conduction_bottom_at": "Γ", "distance_to_the_next_conduction_band_of_its_spin_eV": 0.0, "distance_to_the_conduction_bottom_of_the_other_spin_eV": 0.06, "hole_mass_mₑ": 2.2, "hole_masses_by_direction_mₑ": {"at 11° from [101]": 1.3, "along b": 2.3, "at 27° from c": 6.8}, "hole_density_of_states_mass_mₑ": 2.6, "effective_density_of_valence_states_at_300_K_per_cm3": 1e+20, "valence_top_at": "Γ", "distance_to_the_next_valence_band_of_its_spin_eV": 0.01, "distance_to_the_valence_top_of_the_other_spin_eV": 0.0}, "ground_state": {"method": "r²SCAN+U", "program": "dft", "energy_above_hull_meV_per_atom": 38, "magnetic_order": "ferromagnetic", "kind_of_order_is_decided_in_this_method": false}, "notes_on_the_results": {"notes": ["Electrons, whose edge lies at Γ: 230 mₑ normal to the ab plane, 560 along b and 690 along a, with a harmonic mean of 400. Their density-of-states mass, that of one band with both spins which would hold as many carriers as all their valleys do, is 38.6 mₑ. At the edge's own wavevector, the next band of its spin lies 0.02 eV higher. Among the states within 0.1 eV of the edge, that vertical distance falls to zero. The other spin's edge lies about 0.06 eV higher.", "The remaining notes are on the crystal's structure and ground state.", "The magnetic order is undecided, since the lowest states are too close to rank with confidence."]}, "run_times": {"this_property": ["r²SCAN+U single point with band energies, 6 runs (12 atoms, 192 k-points, spin-polarised): from 15 s (bands at 1 k-point) to 80 s (bands at 320 k-points) on 16 vCPUs, summing to 4.3 min.", "BoltzTraP2, band interpolation and Boltzmann transport (12 atoms, 15 bands, 586 irreducible k-points): 9 s on 4 vCPUs (Intel Xeon).", "Together these used 70 vCPU-minutes."]}}